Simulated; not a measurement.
{"formula": "Ba2PdPt3Ga4", "space_group": "P-4m2", "property": "electric field gradients and quadrupole couplings", "method": {"name": "r²SCAN", "program": "our DFT code", "known_error": "These runs use's own PAW data, which differ from the ground state's."}, "notes": ["The gradients are for atoms at rest. Vzz is the tensor's principal value of largest size. A coupling is the size of eQVzz/h, for the isotope's tabulated quadrupole moment Q (Stone, IAEA, INDC(NDS)-0833, 2021). A site's number counts its element's sites in the structure's order.", "Spin–orbit coupling is left out, which can move the gradients at and beside Pt. In our tests it moved some heavy elements' by next to nothing, and Bi's in Bi₂Se₃ by over half."], "caution": "Some of these results are doubtful; see the notes after them.", "structure": {"cell": {"a": 4.515, "c": 10.317}, "sites": [["Ba", "2g", 0, 0.5, 0.2465], ["Pd", "1a", 0, 0, 0], ["Pt", "1b", 0.5, 0.5, 0], ["Pt", "2g", 0, 0.5, 0.6245], ["Ga", "1c", 0.5, 0.5, 0.5], ["Ga", "1d", 0, 0, 0.5], ["Ga", "2g", 0, 0.5, 0.8824]], "relaxed_in": "r²SCAN", "starting_structure": "a calculated one from the Alexandria database"}, "values": {"sites": {"Ba": {"Vzz_1e21_V_per_m2": 1.82, "asymmetry": 0.17, "isotope": "137Ba", "quadrupole_coupling_size_MHz": 10.4, "highest_NQR_line_MHz": 5.23}, "Pd": {"Vzz_1e21_V_per_m2": 10.9, "asymmetry": 0.0, "isotope": "105Pd", "quadrupole_coupling_size_MHz": 173, "highest_NQR_line_MHz": 52.0}, "Pt1": {"Vzz_1e21_V_per_m2": 20.3, "asymmetry": 0.0, "Vzz_axis": "along c"}, "Pt2": {"Vzz_1e21_V_per_m2": -13.0, "asymmetry": 0.09, "Vzz_axis": "along c (towards a neighbouring Ga)"}, "Ga1": {"Vzz_1e21_V_per_m2": -0.52, "asymmetry": 0.0, "isotope": "69Ga", "quadrupole_coupling_size_MHz": 2.15, "highest_NQR_line_MHz": 1.07}, "Ga2": {"Vzz_1e21_V_per_m2": 0.13, "asymmetry": 0.0, "isotope": "69Ga", "quadrupole_coupling_size_MHz": 0.533, "highest_NQR_line_MHz": 0.267}, "Ga3": {"Vzz_1e21_V_per_m2": 3.41, "asymmetry": 0.95, "isotope": "69Ga", "quadrupole_coupling_size_MHz": 14.1, "highest_NQR_line_MHz": 8.04}}}, "ground_state": {"method": "r²SCAN", "program": "our DFT code", "energy_above_hull_meV_per_atom": 26, "magnetic_order": "none"}, "notes_on_the_results": {"notes": ["By Löwdin's projections in our DFT code, Pt1's d orbitals hold 9.04 electrons, and dxy + dx²−y² − (dxz + dyz)/2 − dz² is −0.12, with z along the axis of Vzz; Pt2's d orbitals hold 9.04 electrons, and dxy + dx²−y² − (dxz + dyz)/2 − dz² is −0.02, with z along the axis of Vzz. These counts move charge from anions to cations, so they compare only between sites with like neighbours, and to about 0.03 electron. A positive imbalance makes Vzz more positive, but uneven p orbitals, which aren't counted, often outweigh it.", "The gradient at Pd, Pt1 and Pt2 is what is left of large parts that cancel. In our repeats of gradients over 0.3 × 10²¹ V/m² that passed our other checks, our DFT code's and VASP's sizes differed by over a quarter at 3 of 36 sites of Pd.", "At Ba, Pd, Ga1, Ga2 and Ga3, a coarser mesh of k-points may change the gradient by up to a quarter, or by 0.04 × 10²¹ V/m² where it is small.", "We haven't compared a gradient at Pt1 and Pt2 with measurement, so the known error doesn't cover it.", "Where the asymmetry is near 1, Vzz's sign and axis say little."]}, "run_times": {"this_property": ["Our DFT code, r²SCAN single point with electric field gradients (10 atoms, 1,960 k-points): 2.6 min on 4 vCPUs (Intel Xeon).", "Our DFT code, r²SCAN single point with electric field gradients on a coarser k-mesh as a check (10 atoms, 968 k-points): 1.8 min on 4 vCPUs (Intel Xeon).", "Our DFT code, r²SCAN single point (10 atoms, 432 k-points): 49 s on 4 vCPUs (AMD EPYC).", "Together these used 21 vCPU-minutes."]}}